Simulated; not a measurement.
{"formula": "Ag3RhF7", "space_group": "Cm", "property": "electric field gradients and quadrupole couplings", "method": {"name": "r²SCAN", "program": "dft", "known_error": "In our tests on 74 crystals, none a known magnet or with a U, 83 quadrupole couplings lay typically 10% from the measured ones, but small ones can be far off, and in four salts with nearly degenerate d orbitals Fe's Mössbauer splittings were mostly 1.6 to 3 times too large."}, "notes": ["The gradients are for atoms at rest. Vzz is the tensor's principal value of largest size. A site's number counts its element's sites in the structure's order.", "The gradients are those of the magnetic state, whose order, uneven filling of the orbitals or slight distortion can give a site a gradient or an asymmetry that the structure's symmetry forbids. Where it makes a site's atoms differ, the largest is given.", "The remaining notes are on the crystal's structure and ground state.", "Without a U, r²SCAN can turn an insulating oxide or halide with moments into a metal.", "r²SCAN can give a metal moments that are too large, or that the real one lacks, and can choose the wrong order."], "structure": {"cell": {"a": 8.089, "b": 7.435, "c": 6.03, "beta": 122.2}, "sites": [["Ag", "2a", 0, 0, 0], ["Ag", "4b", 0.0023, 0.2464, 0.4358], ["Rh", "2a", 0.5024, 0, 0.9455], ["F", "2a", 0.0114, 0, 0.6286], ["F", "2a", 0.3769, 0, 0.15], ["F", "2a", 0.6449, 0, 0.7664], ["F", "4b", 0.1605, 0.3022, 0.1797], ["F", "4b", 0.3457, 0.1937, 0.711]], "relaxed_in": "r²SCAN", "starting_structure": "a calculated one from the Alexandria database"}, "values": {"sites": {"Ag1": {"Vzz_1e21_V_per_m2": -1.27, "asymmetry": 0.06, "Vzz_axis": "towards a neighbouring F"}, "Ag2": {"Vzz_1e21_V_per_m2": 4.29, "asymmetry": 0.45, "Vzz_axis": "at 90° to its shortest bond (to F)"}, "Rh": {"Vzz_1e21_V_per_m2": -4.15, "asymmetry": 0.29}, "F1": {"Vzz_1e21_V_per_m2": -10.4, "asymmetry": 0.53}, "F2": {"Vzz_1e21_V_per_m2": 11.9, "asymmetry": 0.21}, "F3": {"Vzz_1e21_V_per_m2": 13.2, "asymmetry": 0.24}, "F4": {"Vzz_1e21_V_per_m2": 12.7, "asymmetry": 0.55}, "F5": {"Vzz_1e21_V_per_m2": 15.0, "asymmetry": 0.13}}}, "ground_state": {"method": "r²SCAN", "program": "dft", "energy_above_hull_meV_per_atom": 21, "magnetic_order": "ferromagnetic"}, "notes_on_the_results": {"notes": ["By Löwdin's projections, Ag1's d orbitals hold 9.91 electrons, and dxy + dx²−y² − (dxz + dyz)/2 − dz² is −0.02, with z along the axis of Vzz; Ag2's d orbitals hold 9.75 electrons, and dxy + dx²−y² − (dxz + dyz)/2 − dz² is −0.09, with z along the axis of Vzz. These counts move charge from anions to cations, so they compare only between sites with like neighbours, and to about 0.03 electron. A positive imbalance makes Vzz more positive, but uneven p orbitals, which aren't counted, often outweigh it.", "At Rh, F1, F2, F3, F4 and F5, a coarser mesh of k-points may change the gradient by up to a quarter, or by 0.04 × 10²¹ V/m² where it is small.", "The remaining notes are on the crystal's structure and ground state.", "The ground state's Fermi level lies about 0.2 eV below a gap of about 1.6 eV, with 1 hole between them for every 11 atoms."]}, "run_times": {"this_property": ["r²SCAN single point with electric field gradients, 2 runs (11 atoms, spin-polarised): 74 s (567 k-points) and 2.3 min (1,296 k-points) on 16 vCPUs (AMD EPYC).", "r²SCAN single point (11 atoms, 600 k-points, spin-polarised): 78 s on 16 vCPUs (AMD EPYC).", "Together these used 77 vCPU-minutes."]}}